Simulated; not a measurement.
{"formula": "ErSCl", "space_group": "Pmmn", "property": "quasiparticle band gap", "method": {"name": "G₀W₀ from r²SCAN, without phonons or spin–orbit coupling", "program": "our DFT code", "known_error": "In our tests on five crystals with 4f electrons in the core, to which it gave 4 to 7 eV, G₀W₀ from r²SCAN lay 0.4 to 2.2 eV above the measured gap, mostly an edge of absorption, which real 4f levels can lower."}, "notes": ["The 4f electrons of Er are held in the core, so this is the gap between the other bands, and any 4f level inside it is missed. There is no harder PAW file with that core, so every run has the usual one for Er.", "Excitons absorb light below this gap: by some tens of meV in a covalent semiconductor, by up to several tenths of an eV in an oxide, and by 1 to 4 eV where molecular ions or separate groups, such as NO₂⁻ or VO₄³⁻, hold them.", "Our DFT code gives the quasiparticle levels, and our own scripts extrapolate them in plane waves and k-points and interpolate them onto a denser mesh of k-points.", "Coordinates of k are in the reciprocal axes of the conventional cell.", "The remaining notes are on the crystal's structure and ground state.", "Er is calculated as trivalent, with its 4f electrons held in the core, so their moment and levels are left out. Its PAW file is pslibrary's, regenerated with an added f projector that was set by agreement with VASP."], "caution": "Some of these results are doubtful; see the notes after them.", "values": {"band_gap_eV": 4.83, "gap_type": "direct, or nearly so", "valence_top_at": "Γ", "conduction_bottom_at": "Γ", "least_direct_gap_eV": 4.83, "numerical_error_eV": 0.06, "quasiparticle_weight_at_valence_top": 0.79, "quasiparticle_weight_at_conduction_bottom": 0.82, "gap_between_the_same_states_in_r²SCAN_eV": 3.26, "gap_between_the_same_states_with_bare_exchange_eV": 10.3}, "structure": {"origin_choice": 2, "cell": {"a": 3.926, "b": 5.295, "c": 7.424}, "sites": [["Er", "2a", 0.25, 0.25, 0.153], ["S", "2b", 0.25, 0.75, 0.099], ["Cl", "2b", 0.25, 0.75, 0.6121]], "relaxed_in": "r²SCAN+rVV10", "starting_structure": "a calculated one from the Materials Project"}, "ground_state": {"method": "r²SCAN+rVV10", "program": "our DFT code", "energy_above_hull_meV_per_atom": 0, "band_gap_eV": 3.23, "magnetic_order_without_4f_moments": "none"}, "notes_on_the_results": {"notes": ["G₀W₀ starts from r²SCAN without rVV10, whose gap on this structure is 3.26 eV.", "Other k-points, in another valley or along a flat band, lie so near an edge in energy that whether the gap is direct is too close to tell. Taken at face value, the valence band is about as high at the zone-boundary point k = (0, 0, 0.5) as at Γ.", "On 54 k-points, with the screening and the empty bands cut off at 100 eV, G₀W₀'s gap is an unconverged 4.61 eV. Extrapolating the mesh, from 32 and 54 points, changes that by +0.01 eV. Extrapolating the basis, by runs with harder PAW files and cutoffs of up to 260 eV on a coarser mesh, and by a remainder that is fitted to higher cutoffs in small cells, changes it by +0.21 eV. The numerical error is about ±0.06 eV, mostly from the basis."]}, "run_times": {"this_property": ["Our DFT code, G₀W₀@r²SCAN quasiparticle energies with their ground state, 6 runs (6 atoms): from 8 s (4 k-points, 374 bands, 100 eV screening cutoff) to 42 s (54 k-points, 374 bands, 100 eV screening cutoff) on 4 vCPUs, summing to 2.4 min.", "Our DFT code, r²SCAN+rVV10 single point with band energies (6 atoms, 72 k-points, bands at 20 k-points): 6 s on 4 vCPUs (AMD EPYC).", "Together these used 10 vCPU-minutes."]}}